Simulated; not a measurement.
{"formula": "Ca3Rh2Ge7", "space_group": "Cmmm", "property": "optical response and colour of a metal", "method": {"name": "r²SCAN", "program": "dft", "known_error": "In our tests on 21 metals, its reflectance near 633 nm missed the measured one by 4 percentage points in the median, but by 19 to 28 in copper, TiN and AuAl₂, and in an earlier test by 38 in VN."}, "notes": ["The spectrum is that of independent particles, without local fields or spin–orbit coupling. The free electrons' damping isn't calculated, but taken as 0.1 eV. The transitions between bands are smeared by 0.1 eV, and their lifetimes, which would smooth peaks and dips, are left out.", "A reflectance is a flat surface's at normal incidence, and the colour is that of its mirror reflection in daylight. They and ε are means over polarisations. The film is free-standing and has that mean ε, and the sunlight is AM1.5G. The sphere is far smaller than the wavelength, and a value for a range is a mean over photon energy.", "The lowest plasmon is taken as the first energy at which ε₁ rises through zero with an ε₂ under 2, or under 5 if that zero is sharp. The strongest peak of energy loss can lie far higher. Over 8 eV ε₁ often grazes zero, so the plasmon can be many eV wide, and another zero could have counted. Its energy hasn't been tested against measurement."], "values": {"unscreened_plasma_energy_of_free_electrons_eV": 4.39, "least_unscreened_plasma_energy_over_polarisations_eV": 2.49, "polarisation_of_plasmon_and_onset": "along a", "lowest_plasmon_eV": 15.54, "interband_onset_eV": null, "reflectance_percent": {"450 nm": 49, "550 nm": 50, "633 nm": 58, "650 nm": 59}, "permittivity_at_633_nm": {"ε1": -6.4, "ε2": 15}, "interband_ε2": {"0.5 eV": 85, "0.75 eV": 48, "1 eV": 33, "1.25 eV": 27, "1.5 eV": 22, "2 eV": 14, "3 eV": 12, "5 eV": 7.7}, "plasmonic_quality_−ε1/ε2_at_633_nm": 0.42, "colour_CIELAB": {"L*": 77, "a*": 4, "b*": 2, "C*": 5}, "sunlight_absorbed_by_an_opaque_piece_percent": 38, "daylight_through_a_10_nm_film_percent": 31, "width_of_hyperbolic_range_eV": 0.0, "absorption_of_a_small_sphere_in_water_um2_per_um3": {"400 to 700 nm": 19, "700 to 1350 nm": 5.5}, "mean_interband_ε2_from_800_to_2500_nm": 39}, "structure": {"cell": {"a": 4.224, "b": 25.714, "c": 4.4}, "sites": [["Ca", "2a", 0, 0, 0], ["Ca", "4j", 0, 0.3183, 0.5], ["Rh", "4i", 0, 0.1276, 0], ["Ge", "2c", 0.5, 0, 0.5], ["Ge", "4i", 0, 0.2215, 0], ["Ge", "4i", 0, 0.4181, 0], ["Ge", "4j", 0, 0.0836, 0.5]], "relaxed_in": "r²SCAN", "starting_structure": "a calculated one from the Alexandria database"}, "ground_state": {"method": "r²SCAN", "program": "dft", "energy_above_hull_meV_per_atom": 103, "magnetic_order": "none"}, "notes_on_the_results": {"notes": ["The free electrons' plasma energy is 4.39 eV (5.1 along a, 2.5 along b and 5.0 along c). The plasmon is given for light polarised along a, where the crystal conducts best. That polarisation's ε₁ first rises through zero at 2.27 eV, but with an ε₂ of 9.7 that is too damped to count as a plasmon. The lowest zero that is sharp, or has little loss, is the plasmon at 15.54 eV.", "For light polarised along a, the ε₂ of the transitions between bands is already over 1 at 0.3 eV, the lowest energy that is looked at, so no onset is given. A clear window, in which it stays under 1 just above the plasmon, is looked for only where the plasmon lies under 5 eV.", "At 633 nm, by axis, ε is −6.2 + 12i along a, −9.8 + 21i along b and −3.2 + 12i along c. Depending on the polarisation, it reflects 58% along a, 65% along b and 51% along c, a contrast of 13 points by the unrounded values.", "The absorption of a small sphere of it in water has no strong, clear peak between 0.5 and 5 eV, but rises to 66 μm² per μm³ by 5 eV. The sphere's plasmon needs ε₁ near −3.5 and a small ε₂.", "From 2.84 eV to 3.68 eV, ε₁ is negative for one polarisation and positive for another, and that is the widest of several such stretches. But to count as hyperbolic it has to be larger in size than ε₂ in both, and no such range is 0.05 eV wide. Within that stretch it comes nearest at 3.40 eV, where ε is −1.8 + 15i along a, −2.8 + 9.0i along b and 1.2 + 9.9i along c."]}, "run_times": {"this_property": ["r²SCAN single point with independent-particle optics (12 atoms, 240 k-points, 178 bands, k·p interpolation between the k-points): 4.0 min on 4 vCPUs (Intel Xeon)."]}}